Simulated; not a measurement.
{"formula": "NaAu(IO3)4", "space_group": "P1", "property": "Seebeck coefficient against doping and temperature", "of": {"carriers": "electrons"}, "method": {"name": "Boltzmann equation at a constant relaxation time, on r²SCAN's bands with spin–orbit coupling", "program": "The DFT code and BoltzTraP2 26.3.1", "known_error": "In our only tests with gaps over 1 eV in r²SCAN, on three oxides and TiCoSb, whose gaps reach 2.2 eV, it fell short of all 14 measured coefficients, typically by a third."}, "notes": ["BoltzTraP2 interpolated the bands from 335 k-points that symmetry leaves distinct, and misses further points near the edges by about 1 meV.", "Each mass is that of one parabolic band with as many electrons and the same conductivity or Seebeck coefficient.", "The values without an axis are for grains of all orientations side by side. In so low a symmetry the axes are the conductivity's principal ones, which are found anew at each doping and temperature.", "While one sign of carrier conducts, the coefficient depends on how the relaxation time changes with energy, and not on its length. The second set of values has scattering in proportion to the density of states, which in doped crystals missed measurements by more, nearly always falling short, and sometimes had the wrong sign.", "The highest power factor is sought among the dopings of 10¹⁷ to 10²¹ per cm³ that give the coefficient the carriers' own sign, and leave the Fermi level within 0.5 eV of the gap.", "Doping only moves the Fermi level in the static crystal's bands, which is crude at 10²¹ per cm³. Phonon drag and polarons are left out, and whether the crystal can be so doped or so heated isn't calculated.", "The remaining notes are on the crystal's structure and ground state.", "A real form can lie above another if it is made at high pressure or temperature. DFT can also misrank two forms, as r²SCAN puts rutile above anatase, and hcp Co above bcc.", "In our tests on compounds of Rh, Ir, Pd, Pt or Au with oxygen or a halogen, the gap in r²SCAN was typically 30 to 50% narrower than HSE06's, which may itself be too wide."], "values": {"net_doping_per_cm3": [1e+18, 1e+19, 1e+20, 1e+21], "seebeck_coefficient_microvolt_per_K": {"300 K": [-723, -524, -327, -131], "600 K": [-757, -558, -359, -153], "900 K": [-763, -565, -366, -157]}, "seebeck_coefficient_with_scattering_by_density_of_states_microvolt_per_K": {"300 K": [-692, -494, -299, -120], "600 K": [-748, -549, -351, -149], "900 K": [-760, -562, -363, -157]}, "seebeck_coefficient_by_axis_microvolt_per_K": {"best conducting": {"300 K": [-728, -530, -332, -136], "600 K": [-761, -562, -363, -157], "900 K": [-766, -568, -368, -160]}, "second": {"300 K": [-700, -502, -303, -104], "600 K": [-736, -537, -338, -133], "900 K": [-749, -550, -351, -144]}, "third": {"300 K": [-722, -523, -325, -124], "600 K": [-752, -554, -354, -146], "900 K": [-759, -560, -361, -151]}}, "conductivity_over_relaxation_time_1e18_per_ohm_m_s": {"300 K": [0.0061, 0.061, 0.61, 5.6], "600 K": [0.0047, 0.047, 0.47, 4.2], "900 K": [0.0037, 0.037, 0.36, 3.2]}, "conductivity_over_relaxation_time_by_axis_1e18_per_ohm_m_s": {"best conducting": {"300 K": [0.014, 0.14, 1.4, 13], "600 K": [0.011, 0.11, 1.1, 10], "900 K": [0.0089, 0.089, 0.88, 8.0]}, "second": {"300 K": [0.0033, 0.033, 0.32, 2.6], "600 K": [0.0021, 0.021, 0.21, 1.7], "900 K": [0.0015, 0.015, 0.15, 1.3]}, "third": {"300 K": [0.001, 0.01, 0.1, 0.93], "600 K": [0.00076, 0.0076, 0.076, 0.67], "900 K": [0.00058, 0.0058, 0.057, 0.5]}}, "fermi_level_above_the_conduction_band_bottom_eV": {"300 K": [-0.16, -0.1, -0.04, 0.04], "600 K": [-0.37, -0.25, -0.13, 0.01], "900 K": [-0.59, -0.41, -0.23, -0.03]}, "conductivity_mass_in_electron_masses": {"300 K": [4.6, 4.6, 4.6, 5.0], "600 K": [6.0, 6.0, 6.0, 6.6], "900 K": [7.7, 7.7, 7.8, 8.7]}, "seebeck_mass_in_electron_masses": {"300 K": [5.9, 5.9, 5.8, 5.0], "600 K": [3.8, 3.8, 3.8, 3.1], "900 K": [2.7, 2.7, 2.6, 2.2]}, "highest_power_factor_over_relaxation_time_1e10_W_per_m_K2_s": {"300 K": 11, "600 K": 11, "900 K": 8.7}, "doping_at_that_power_factor_per_cm3": {"300 K": 6e+20, "600 K": 6e+20, "900 K": 6e+20}, "seebeck_coefficient_at_that_power_factor_microvolt_per_K": {"300 K": -180, "600 K": -196, "900 K": -201}, "gap_of_these_bands_eV": 2.56}, "structure": {"cell": {"a": 5.56, "b": 7.022, "c": 8.223, "alpha": 106.17, "beta": 95.71, "gamma": 110.17}, "sites": [["Na", "1a", -0.0083, -0.007, 0.0094], ["Au", "1a", 0.2297, 0.0044, 0.464], ["I", "1a", 0.3263, 0.6311, 0.1607], ["I", "1a", 0.331, 0.7065, 0.6967], ["I", "1a", 0.6397, 0.3518, 0.8476], ["I", "1a", 0.708, 0.3058, 0.3309], ["O", "1a", 0.0369, 0.382, 0.0881], ["O", "1a", 0.089, 0.7833, 0.5749], ["O", "1a", 0.1112, 0.7863, 0.2296], ["O", "1a", 0.1803, 0.7228, 0.8811], ["O", "1a", 0.3134, 0.233, 0.691], ["O", "1a", 0.3508, 0.2209, 0.3452], ["O", "1a", 0.4657, 0.6452, 0.3725], ["O", "1a", 0.4893, 0.3127, 0.0283], ["O", "1a", 0.6051, 0.9645, 0.7715], ["O", "1a", 0.6492, 0.6214, 0.8821], ["O", "1a", 0.7081, 0.046, 0.221], ["O", "1a", 0.8456, 0.3395, 0.5509]], "relaxed_in": "r²SCAN", "starting_structure": "a measured one from the Crystallography Open Database"}, "ground_state": {"method": "r²SCAN", "program": "dft", "energy_above_hull_meV_per_atom": 7, "magnetic_order": "none"}, "notes_on_the_results": {"notes": ["The bands have a gap of 2.56 eV, against a gap of 2.57 eV without spin–orbit coupling.", "Within 0.3 eV of their bottom, the conduction bands have minima at the zone-boundary point k = (0.5, 0, −0.5) (one valley). Here k is in the reciprocal axes of the conventional cell. Valleys with a barrier of under 15 meV between them count as one.", "The remaining notes are on the crystal's structure and ground state.", "The crystal lies 7 meV per atom above another structure of this formula, a measured one (COD 4336341) in space group P2_1/c."]}, "run_times": {"this_property": ["r²SCAN+SOC single point with band energies, 3 runs (18 atoms, 48 k-points): from 49 s (bands at 71 k-points) to 2.7 min (bands at 152 k-points) on 16 vCPUs, summing to 5.7 min.", "BoltzTraP2, band interpolation and Boltzmann transport (18 atoms, 28 bands, 335 irreducible k-points): 8 s on 4 vCPUs (AMD EPYC).", "BoltzTraP2, band interpolation and search for valleys (18 atoms, 28 bands, 335 irreducible k-points): 3 s on 4 vCPUs (AMD EPYC).", "Together these used 92 vCPU-minutes."]}}